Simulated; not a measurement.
{"formula": "Y4Te3Se4", "space_group": "C2/m", "property": "effective masses", "method": {"name": "r²SCAN+rVV10 without spin–orbit coupling or phonons, as the bare bands' conductivity masses, averaged over each edge's carriers at 300 K", "program": "The DFT code and BoltzTraP2 26.3.1", "known_error": "In our tests against HSE06 with spin–orbit coupling, r²SCAN's mean masses were 8% off for the electrons of 12 semiconductors and 13% off for the holes of nine, which were mostly too light."}, "notes": ["A carrier's mass is the harmonic mean over directions.", "The distance to the next band is the least at one k-point, among the states within 0.1 eV of the edge.", "Spin–orbit coupling on its heavy atoms can change the masses markedly.", "Coordinates of k are in the reciprocal axes of the conventional cell.", "The remaining notes are on the crystal's structure and ground state.", "The gap in r²SCAN+rVV10 is typically 20 to 30% too narrow, by our tests."], "values": {"electron_mass_mₑ": 0.64, "electron_masses_by_direction_mₑ": {"along [10−1]": 0.24, "along b": 2.7, "along [101]": 4.1}, "electron_density_of_states_mass_mₑ": 1.4, "effective_density_of_conduction_states_at_300_K_per_cm3": 4.1e+19, "conduction_bottom_at": "zone-boundary point k = (0, 0, 0.5)", "distance_to_the_next_conduction_band_eV": 0.41, "hole_mass_mₑ": 0.73, "hole_masses_by_direction_mₑ": {"along b": 0.49, "at 14° from [101]": 0.84, "at 14° from [10−1]": 1.1}, "hole_density_of_states_mass_mₑ": 1.4, "effective_density_of_valence_states_at_300_K_per_cm3": 4.3e+19, "valence_top_at": "near k = (0.36, 0, −0.4)", "distance_to_the_next_valence_band_eV": 0.05}, "structure": {"cell": {"a": 6.974, "b": 13.938, "c": 6.957, "beta": 105.62}, "sites": [["Y", "8j", 0.2404, 0.3425, 0.744], ["Te", "2a", 0, 0, 0], ["Te", "4i", 0.376, 0, 0.6265], ["Se", "4g", 0, 0.2899, 0], ["Se", "4h", 0, 0.2047, 0.5]], "relaxed_in": "r²SCAN+rVV10", "starting_structure": "a calculated one, made by putting other elements into a structure from the Materials Project or the Crystallography Open Database and relaxing it with the learned potential PET-OMat"}, "ground_state": {"method": "r²SCAN+rVV10", "program": "dft", "energy_above_hull_meV_per_atom": 11, "magnetic_order": "none"}, "run_times": {"this_property": ["r²SCAN+rVV10 single point with band energies, 6 runs (11 atoms, 36 k-points): from 9 s (bands at 63 k-points) to 22 s (bands at 320 k-points) on 16 vCPUs (AMD EPYC), summing to 1.8 min.", "BoltzTraP2, band interpolation and Boltzmann transport (11 atoms, 7 bands, 654 irreducible k-points): 28 s on 4 vCPUs (Intel Xeon).", "Together these used 30 vCPU-minutes."]}}